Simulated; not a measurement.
{"formula": "Fe2PdAl3", "space_group": "P4/mmm", "property": "electric field gradients and quadrupole couplings", "method": {"name": "r²SCAN", "program": "our DFT code", "known_error": "In our tests on 74 crystals, none a known magnet or with a U, 83 quadrupole couplings lay typically 10% from the measured ones, but small ones can be far off, and in four salts with nearly degenerate d orbitals Fe's Mössbauer splittings were mostly 1.6 to 3 times too large."}, "notes": ["The gradients are for atoms at rest. Vzz is the tensor's principal value of largest size. A coupling is the size of eQVzz/h, for the isotope's tabulated quadrupole moment Q (Stone, IAEA, INDC(NDS)-0833, 2021). A site's number counts its element's sites in the structure's order.", "The gradient at Pd is what is left of large parts that cancel. In our repeats of gradients over 0.3 × 10²¹ V/m² that passed our other checks, our DFT code's and VASP's sizes differed by over a quarter at 3 of 36 sites of Pd and 12 of 55 of Pt.", "The gradients are those of the magnetic state, whose order, uneven filling of the orbitals or slight distortion can give a site a gradient or an asymmetry that the structure's symmetry forbids. Where it makes a site's atoms differ, the largest is given. An NQR line leaves out the hyperfine field of that order, which would split it.", "The remaining notes are on the crystal's structure and ground state.", "r²SCAN puts the magnetic metals Cr, Fe and Co too low in energy beside many of their compounds, so one that has been made can seem unstable, most of all where that element is among its competing phases.", "r²SCAN can give a metal moments that are too large, or that the real one lacks, and can choose the wrong order."], "caution": "Some of these results are doubtful; see the notes after them.", "structure": {"cell": {"a": 2.971, "c": 8.757}, "sites": [["Fe", "2g", 0, 0, 0.3429], ["Pd", "1a", 0, 0, 0], ["Al", "1d", 0.5, 0.5, 0.5], ["Al", "2h", 0.5, 0.5, 0.1839]], "relaxed_in": "r²SCAN", "starting_structure": "a calculated one from the Alexandria database"}, "values": {"sites": {"Fe": {"Vzz_1e21_V_per_m2": 2.0, "asymmetry": 0.0}, "Pd": {"Vzz_1e21_V_per_m2": -1.09, "asymmetry": 0.0, "isotope": "105Pd", "quadrupole_coupling_size_MHz": 17.4, "highest_NQR_line_MHz": 5.23}, "Al1": {"Vzz_1e21_V_per_m2": 0.41, "asymmetry": 0.0, "Vzz_axis": "along c (towards a neighbouring Al)", "isotope": "27Al", "quadrupole_coupling_size_MHz": 1.46, "highest_NQR_line_MHz": 0.438}, "Al2": {"Vzz_1e21_V_per_m2": 0.27, "asymmetry": 0.0, "Vzz_axis": "along c (towards a neighbouring Al)", "isotope": "27Al", "quadrupole_coupling_size_MHz": 0.969, "highest_NQR_line_MHz": 0.291}}}, "ground_state": {"method": "r²SCAN", "program": "our DFT code", "energy_above_hull_meV_per_atom": 49, "magnetic_order": "antiferromagnetic"}, "notes_on_the_results": {"notes": ["By Löwdin's projections, Al1's p orbital along the axis of Vzz holds 0.79 electrons, and the two across it 0.83 each on average; Al2's p orbital along the axis of Vzz holds 0.78 electrons, and the two across it 0.80 each on average. These counts move charge from anions to cations, so they compare only between sites with like neighbours, and to about 0.03 electron. In our tests an imbalance of under 0.2 electron followed the gradient poorly.", "At Fe and Pd, a coarser mesh of k-points may change the gradient by up to a quarter, or by 0.04 × 10²¹ V/m² where it is small."]}, "run_times": {"this_property": ["Our DFT code, r²SCAN single point with electric field gradients, 2 runs (12 atoms, spin-polarised): 18 s (576 k-points) and 27 s (1,210 k-points) on 16 vCPUs (AMD EPYC).", "Our DFT code, r²SCAN single point (12 atoms, 576 k-points, spin-polarised): 18 s on 16 vCPUs (AMD EPYC).", "Together these used 17 vCPU-minutes."]}}